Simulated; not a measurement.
{"formula": "C14H12Cl2Cu2N6", "space_group": "C2/c", "property": "relaxed structure and formation energy", "method": {"name": "r²SCAN+rVV10", "program": "dft", "known_error": "On molecular and organic crystals with hydrogen in our tests, none with a Hubbard U, it put 14 formation energies 0.1 eV per atom below their measured enthalpies, and made volumes 5% too small, on average. Its competing phases and elements may have used any of our builds. Put on one zero, their energies agreed within 0.13 meV per atom in nine of ten, but about one magnetic run in fifty ended in another state."}, "notes": ["The hull is built from a list of measured and predicted phases of these elements, in the same method. Most of those were relaxed by a learned potential and then loosely by DFT, which in a few left the potential's cell as it was.", "In our tests the cohesive energies of 22 transition metals missed by 0.4 eV per atom on average, and a compound carries its elements' errors in proportion.", "The formation energy leaves out zero-point energy, which matters with so much hydrogen.", "An organic compound can lie far above the hull and still keep, since its bonds change only over high barriers.", "The groups are judged by their atoms' distances, and leave out bonds to metals.", "A label such as C1 counts that element's sites, in the structure's order.", "The formation energy is relative to fcc Cu, graphite, N₂ molecules, H₂ molecules and Cl₂ molecules.", "Our list of phases has no other structure of this formula, so none was compared.", "r²SCAN binds monovalent Cu in halides too weakly against divalent Cu and the metal, by 0.3 to 0.5 eV for each Cu atom in our tests against measurement. So it makes the real CuCl, CuBr and CuI unstable, and halides with less Cu too stable.", "r²SCAN+rVV10 puts Cu's and Ag's filled d levels too high, so such a compound's gap is typically 0.6 to 1.1 eV too narrow, and can close."], "values": {"formation_energy_eV_per_atom": -0.032, "energy_above_hull_meV_per_atom": 267, "cohesive_energy_eV_per_atom": 4.91, "band_gap_eV": 1.41, "gap_is_direct": true, "least_direct_gap_eV": 1.41, "density_g_per_cm3": 2.15, "volume_Å3_per_atom": 9.91, "magnetic_order": "none", "covalent_groups_of_non_metals_per_formula_unit": {"C14H12N6": 1}, "dimensions_of_bonding": 1, "is_polar": false, "nearest_neighbours_Å": {"C–H": 1.08, "N–N": 1.31, "C–N": 1.36, "Cu–N": 1.94, "Cu–Cl": 2.36}, "neighbours": {"Cu": "2 N at 1.94 and 2.00 Å (109° apart) and 2 Cl at 2.36 and 2.37 Å [CuN₂Cl₂ tetrahedron, angles 94 to 119°]", "C1, C4, C5 and C6": "1 H at 1.08 to 1.09 Å and 2 C at 1.38 to 1.41 Å (C–C–C 115 to 123°)", "C2 and C3": "1 N at 1.36 to 1.37 Å and 2 C at 1.39 to 1.40 Å", "C7": "2 H at 1.09 Å (110° apart), 1 N at 1.44 Å and 1 C at 1.54 Å (N–C–C 111°)", "N1": "2 N at 1.31 and 1.36 Å (109° apart) and 1 Cu at 1.94 Å", "N2": "1 N at 1.31 Å, 1 C at 1.37 Å (N–N–C 108°) and 1 Cu at 2.00 Å", "N3": "1 N at 1.36 Å and 2 C at 1.36 and 1.44 Å", "H1, H2, H3, H4, H5 and H6": "1 C at 1.08 to 1.09 Å", "Cl": "2 Cu at 2.36 and 2.37 Å (83° apart)"}, "shortest_distances_of_other_pairs_Å": {"Cu–Cu": 3.12}, "lowest_mixture_of_other_formulas": [{"formula": "NH4Cl", "space_group": "P-43m", "share_of_atoms": 0.333, "formation_energy_eV_per_atom": -0.706, "structure_is_from": "the Materials Project"}, {"formula": "C", "share_of_atoms": 0.333}, {"formula": "C3H6N6", "space_group": "P2_1/c", "share_of_atoms": 0.278, "formation_energy_eV_per_atom": -0.23}, {"formula": "Cu", "share_of_atoms": 0.056}], "energy_above_that_mixture_meV_per_atom": 267}, "structure": {"cell": {"a": 7.28, "b": 14.938, "c": 13.283, "beta": 98.99}, "sites": [["Cu", "8f", 0.0239, 0.0173, 0.3688], ["C", "8f", 0.0086, 0.384, 0.4599], ["C", "8f", 0.0199, 0.2469, 0.9579], ["C", "8f", 0.0287, 0.2012, 0.4577], ["C", "8f", 0.0336, 0.3401, 0.955], ["C", "8f", 0.066, 0.339, 0.3771], ["C", "8f", 0.0763, 0.2469, 0.374], ["C", "8f", 0.0895, 0.1877, 0.7892], ["N", "8f", 0.0203, 0.0995, 0.9325], ["N", "8f", 0.0238, 0.1113, 0.4762], ["N", "8f", 0.0477, 0.1807, 0.8916], ["H", "8f", 0.0025, 0.456, 0.0457], ["H", "8f", 0.0737, 0.3758, 0.8907], ["H", "8f", 0.1024, 0.3797, 0.3157], ["H", "8f", 0.1203, 0.2097, 0.3121], ["H", "8f", 0.1685, 0.2494, 0.7846], ["H", "8f", 0.175, 0.13, 0.7764], ["Cl", "8f", 0.2387, 0.0441, 0.2567]], "relaxed_in": "r²SCAN+rVV10", "before_relaxation": {"source": "a measured one from the Crystallography Open Database", "space_group": "C2/c", "cell": {"a": 7.51, "b": 15.068, "c": 13.534, "beta": 97.26}, "sites": [["Cu", "8f", 0.0259, 0.0216, 0.3677], ["C", "8f", 0.0023, 0.3813, 0.468], ["C", "8f", 0.0211, 0.2457, 0.9536], ["C", "8f", 0.0241, 0.2025, 0.4629], ["C", "8f", 0.0329, 0.3378, 0.9479], ["C", "8f", 0.0527, 0.3392, 0.3846], ["C", "8f", 0.0653, 0.2499, 0.3791], ["C", "8f", 0.0855, 0.184, 0.7862], ["N", "8f", 0.0198, 0.0995, 0.9311], ["N", "8f", 0.0212, 0.1132, 0.4781], ["N", "8f", 0.0455, 0.1788, 0.8888], ["H", "8f", 0.0083, 0.4428, 0.0334], ["H", "8f", 0.0621, 0.3671, 0.8918], ["H", "8f", 0.0785, 0.3734, 0.331], ["H", "8f", 0.0992, 0.2215, 0.3234], ["H", "8f", 0.1527, 0.2378, 0.7775], ["H", "8f", 0.1592, 0.1338, 0.7724], ["Cl", "8f", 0.2356, 0.0434, 0.2546]]}}, "measured": ["Measured at an unlisted temperature: a = 7.510 Å, b = 15.068 Å, c = 13.534 Å and β = 97.26° (Inorganic Chemistry, 2009; COD 4301435). The relaxed volume is 6.1% smaller. In the measured cell, the relaxed fractional coordinates put every atom but H within 0.16 Å of its measured place, and every H within 0.31 Å. A measured place of H is often rough, above all where it was found with X-rays, which hardly see H and put it too near the atom that it is bonded to."], "notes_on_the_results": {"notes": ["DFT reaches this structure both by itself and after a learned potential has taken the relaxation's first steps. No distortion of lower symmetry was looked for, except any that an order of spins or orbitals brings, so the crystal may be unstable against one.", "Its volume ends 6% smaller than in the measured structure from which it began. The calculation leaves out thermal and zero-point expansion.", "Through its 2 N and 2 Cl, Cu shares an edge with 1 Cu. That count leaves out C.", "The strongest bonds, judged by their lengths, form chains, and the shortest contact between those is H–H at 1.79 Å. Between atoms other than H it is C–C at 3.25 Å.", "No moments survive from a start with parallel spins.", "The band gap is direct, at the zone-boundary point k = (0.5, 0.5, −0.5). The valence bands are as high at the zone-boundary point k = (0, 1, 0), to within 0.01 eV. Here k is in the reciprocal axes of the conventional cell."]}, "run_times": {"relaxation_and_ground_state": ["The learned potential PET-MAD, first guess at the structure, which DFT may not use (72 atoms): 26 s on 4 vCPUs (Intel Xeon).", "r²SCAN+rVV10 single point, 2 runs (72 atoms, 12 k-points, spin-polarised): 13 to 15 s each on 16 vCPUs (AMD EPYC).", "r²SCAN+rVV10 relaxation, 4 runs (72 atoms): from 12 s (16 k-points, 2 steps) to 33 s (12 k-points, 13 steps) on 16 vCPUs (AMD EPYC), summing to 97 s.", "r²SCAN+rVV10 single point with band energies, 2 runs (72 atoms, 16 k-points): 30 s (bands at 43 k-points) and 32 s (bands at 47 k-points) on 16 vCPUs.", "Together these used 52 vCPU-minutes."]}}